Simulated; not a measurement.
{"material": "amorphous Ga₀.₇Nb₀.₃O₁.₈ on Si", "family": "amorphous insulators on silicon, germanium and other cubic channels", "design": {"channel": "Si", "host": "Ga", "guest": "Nb", "share": 0.3, "nitrogen": 0}, "what": "one cell of amorphous Ga₀.₇Nb₀.₃O₁.₈", "formula": "Ga28Nb12O72", "method": "Quenched from the melt with the learned potential PET-MAD, which also gave the vibrations, and relaxed with its cell in r²SCAN (our DFT code). The gap with vibrations is from one snapshot, so its difference from the gap at rest is noisy. A gap is at Γ. It passes over one filled level for every 20 anions, and up to as many empty ones that are spread over fewer than ten atoms. The optical permittivity is from r²SCAN in VASP.", "check_against_measurements": {"summary": "This method failed its check, against internal photoemission from one group on 12 channels and photoemission from seven groups on silicon. Between channels, a change in the insulator's conduction edge over the channel's valence edge was 0.68 eV off (root mean square), where 0.5 was allowed and predicting no change gives 0.70. A change of insulator was 0.69 eV off for electrons, against 0.64, and 0.87 for holes, against 0.92. Without silica, both were about twice as far off as predicting no change. Against internal photoemission, the conduction edges of insulators other than silica lay 0.5 eV too low on silicon, on average, and 0.5 eV too high on germanium. Barriers for holes were 0.7 eV too high on average, and Al₂O₃'s and HfO₂'s on silicon 0.9 to 2.3 eV too high. Nine of the alloy channels weren't compared, SiGe among them. The channel's gap, which the barrier for electrons subtracts, is unchecked, as are the density, the permittivity and the bonds.", "properties": {}}, "caveats": ["By our own rule, a cell is partly crystallised if its cations' strongest Bragg peak is over half a perfect crystal's. Glassy ones have 0.15 to 0.4 of it, and some lie between.", "The hybrid's gaps of these glasses can miss those of real films by about 2 eV either way. Silica's is 9.9 eV against a measured 8.9 (Afanas'ev and Stesmans, 2000)."], "quench_ps": 15.3, "partly_crystallised": false, "density_g_cm3": 4.47, "optical_permittivity_zz": 3.515, "gap_ev": {"r2scan": 3.628, "hse06": 4.755, "dielectric_dependent_pbe0": 5.851, "dielectric_dependent_pbe0_with_vibrations": 5.756}, "cations": {"Ga": {"anions_around": 4.357, "median_bond_angstrom": 1.872}, "Nb": {"anions_around": 5.667, "median_bond_angstrom": 1.978}}, "largest_force_left_ev_angstrom": 0.044, "structure_from_learned_potential": {"lattice_angstrom": [[11.622, 0.0, 0.0], [0.0, 11.622, 0.0], [0.0, 0.0, 11.622]], "sites_fractional": [["Ga", 0.0306, 0.9147, 0.9389], ["O", 0.6454, 0.5037, 0.7039], ["Nb", 0.0802, 0.9992, 0.2096], ["O", 0.5662, 0.2788, 0.8284], ["Nb", 0.4068, 0.4187, 0.33], ["Ga", 0.3648, 0.5147, 0.615], ["Ga", 0.5572, 0.1702, 0.0069], ["O", 0.901, 0.2988, 0.9936], ["O", 0.5422, 0.4584, 0.2581], ["O", 0.1177, 0.601, 0.3669], ["O", 0.3188, 0.5089, 0.2295], ["Ga", 0.3407, 0.8583, 0.1349], ["Nb", 0.5373, 0.1274, 0.7276], ["O", 0.0577, 0.3807, 0.2702], ["O", 0.2722, 0.8261, 0.3753], ["O", 0.873, 0.581, 0.8869], ["O", 0.8846, 0.7551, 0.7199], ["Nb", 0.0183, 0.3173, 0.1356], ["O", 0.3515, 0.2716, 0.2223], ["Ga", 0.4294, 0.3726, 0.8766], ["O", 0.0629, 0.8355, 0.2747], ["O", 0.1523, 0.2628, 0.6572], ["Ga", 0.1767, 0.723, 0.3015], ["Ga", 0.208, 0.8937, 0.6437], ["O", 0.5309, 0.0533, 0.8807], ["O", 0.5376, 0.9766, 0.6647], ["O", 0.3892, 0.8901, 0.99], ["O", 0.1141, 0.1551, 0.2418], ["O", 0.3914, 0.1626, 0.6792], ["O", 0.8209, 0.3642, 0.7879], ["Ga", 0.9525, 0.8177, 0.5922], ["Nb", 0.928, 0.4303, 0.8875], ["O", 0.5427, 0.0132, 0.3645], ["O", 0.4816, 0.6436, 0.094], ["O", 0.4272, 0.4874, 0.4744], ["Ga", 0.7773, 0.0301, 0.8611], ["Ga", 0.1444, 0.4723, 0.4446], ["O", 0.852, 0.4229, 0.2247], ["Nb", 0.5681, 0.6128, 0.7905], ["O", 0.2242, 0.9595, 0.1632], ["O", 0.7301, 0.8486, 0.287], ["O", 0.9218, 0.7994, 0.9661], ["Ga", 0.0025, 0.0594, 0.7104], ["Ga", 0.0341, 0.2479, 0.5361], ["O", 0.4506, 0.8754, 0.2437], ["O", 0.3076, 0.9856, 0.5454], ["Ga", 0.2222, 0.2051, 0.3476], ["Ga", 0.6423, 0.2538, 0.4572], ["Ga", 0.8814, 0.5569, 0.1408], ["Nb", 0.8921, 0.8133, 0.3129], ["O", 0.7167, 0.1163, 0.9791], ["Ga", 0.3011, 0.2984, 0.0763], ["O", 0.9315, 0.1866, 0.6455], ["O", 0.9916, 0.4796, 0.0555], ["Nb", 0.8212, 0.743, 0.861], ["Ga", 0.7884, 0.2138, 0.0772], ["Ga", 0.8995, 0.3697, 0.3722], ["O", 0.6569, 0.2953, 0.1086], ["Ga", 0.8411, 0.1169, 0.3244], ["O", 0.506, 0.2608, 0.3777], ["O", 0.1502, 0.1476, 0.479], ["O", 0.717, 0.8846, 0.8719], ["O", 0.7221, 0.0723, 0.2226], ["O", 0.0081, 0.9972, 0.0713], ["O", 0.6349, 0.7427, 0.6767], ["O", 0.9307, 0.2179, 0.4091], ["O", 0.0689, 0.4301, 0.8173], ["O", 0.2067, 0.5073, 0.5949], ["O", 0.4394, 0.6352, 0.6814], ["O", 0.3218, 0.4397, 0.0057], ["O", 0.1038, 0.8028, 0.5823], ["O", 0.9288, 0.9841, 0.3117], ["O", 0.5071, 0.5097, 0.8933], ["O", 0.6179, 0.2557, 0.6157], ["Ga", 0.5504, 0.8936, 0.936], ["O", 0.7212, 0.0974, 0.7288], ["O", 0.2574, 0.7191, 0.1602], ["Nb", 0.3843, 0.929, 0.4069], ["Nb", 0.3366, 0.5914, 0.0725], ["O", 0.4146, 0.2453, 0.9775], ["O", 0.5157, 0.0823, 0.1376], ["O", 0.9383, 0.0188, 0.8494], ["O", 0.2508, 0.3532, 0.4049], ["O", 0.6743, 0.6695, 0.9157], ["O", 0.0046, 0.4052, 0.4941], ["O", 0.9041, 0.6896, 0.215], ["O", 0.8882, 0.7619, 0.4591], ["O", 0.2914, 0.6629, 0.9381], ["O", 0.6179, 0.8458, 0.0809], ["O", 0.7322, 0.3598, 0.3821], ["Ga", 0.686, 0.4136, 0.2183], ["Ga", 0.8062, 0.0955, 0.5939], ["O", 0.3312, 0.8354, 0.7205], ["O", 0.1548, 0.0346, 0.7021], ["O", 0.7207, 0.5657, 0.128], ["O", 0.4958, 0.7792, 0.8379], ["Ga", 0.2463, 0.1343, 0.6101], ["O", 0.902, 0.1975, 0.1845], ["Ga", 0.6755, 0.3523, 0.7332], ["Ga", 0.4601, 0.1509, 0.2717], ["Nb", 0.4975, 0.817, 0.6569], ["Ga", 0.304, 0.8098, 0.8775], ["O", 0.3331, 0.0836, 0.3427], ["O", 0.7343, 0.1178, 0.4576], ["O", 0.1563, 0.8675, 0.8708], ["O", 0.4736, 0.8195, 0.4976], ["Ga", 0.6315, 0.6822, 0.0732], ["O", 0.3431, 0.4094, 0.7453], ["O", 0.9088, 0.9709, 0.6081], ["Nb", 0.6152, 0.9513, 0.23], ["Ga", 0.184, 0.4021, 0.7155], ["O", 0.1481, 0.2771, 0.0515]]}, "structure_after_r2scan": {"lattice_angstrom": [[11.577, 0.169, 0.061], [0.169, 11.571, 0.067], [0.061, 0.067, 11.704]], "sites_fractional": [["Ga", 0.0273, 0.9106, 0.9402], ["O", 0.6453, 0.499, 0.7078], ["Nb", 0.0769, 0.0008, 0.2086], ["O", 0.5627, 0.274, 0.8296], ["Nb", 0.4061, 0.4224, 0.3315], ["Ga", 0.3616, 0.5165, 0.6171], ["Ga", 0.5511, 0.1623, 0.9964], ["O", 0.8989, 0.2954, 0.0006], ["O", 0.5423, 0.4666, 0.2645], ["O", 0.1203, 0.6053, 0.3713], ["O", 0.318, 0.5134, 0.2302], ["Ga", 0.3433, 0.8606, 0.1335], ["Nb", 0.536, 0.1266, 0.7217], ["O", 0.0654, 0.3812, 0.2659], ["O", 0.2786, 0.8235, 0.3744], ["O", 0.8703, 0.5767, 0.8824], ["O", 0.8871, 0.756, 0.7186], ["Nb", 0.0188, 0.311, 0.1408], ["O", 0.35, 0.2755, 0.2222], ["Ga", 0.4246, 0.3729, 0.8786], ["O", 0.067, 0.8363, 0.275], ["O", 0.1519, 0.2644, 0.6515], ["Ga", 0.1836, 0.7225, 0.3015], ["Ga", 0.2102, 0.894, 0.6372], ["O", 0.5296, 0.051, 0.8759], ["O", 0.5401, 0.9759, 0.662], ["O", 0.39, 0.8925, 0.9886], ["O", 0.1127, 0.1569, 0.2407], ["O", 0.3898, 0.1622, 0.6729], ["O", 0.8194, 0.3576, 0.7948], ["Ga", 0.9554, 0.8171, 0.5908], ["Nb", 0.9264, 0.4232, 0.8917], ["O", 0.5451, 0.0107, 0.3609], ["O", 0.4842, 0.644, 0.0932], ["O", 0.4209, 0.4904, 0.4749], ["Ga", 0.7746, 0.031, 0.8611], ["Ga", 0.1439, 0.4732, 0.4467], ["O", 0.8551, 0.4243, 0.2321], ["Nb", 0.5662, 0.609, 0.7936], ["O", 0.2231, 0.9612, 0.1642], ["O", 0.7354, 0.8476, 0.2816], ["O", 0.921, 0.7941, 0.9616], ["Ga", 0.0017, 0.0579, 0.7112], ["Ga", 0.0325, 0.2482, 0.5348], ["O", 0.4538, 0.8765, 0.2405], ["O", 0.3082, 0.9853, 0.54], ["Ga", 0.2214, 0.2086, 0.3435], ["Ga", 0.6389, 0.2592, 0.4587], ["Ga", 0.8859, 0.5564, 0.1446], ["Nb", 0.8974, 0.8116, 0.3139], ["O", 0.7143, 0.1204, 0.979], ["Ga", 0.297, 0.2992, 0.0773], ["O", 0.9304, 0.187, 0.6443], ["O", 0.989, 0.4755, 0.0541], ["Nb", 0.8213, 0.7389, 0.8577], ["Ga", 0.7839, 0.2118, 0.0835], ["Ga", 0.8927, 0.3732, 0.3792], ["O", 0.6596, 0.3038, 0.1195], ["Ga", 0.8394, 0.1179, 0.3266], ["O", 0.5055, 0.262, 0.3755], ["O", 0.1495, 0.1487, 0.4744], ["O", 0.7154, 0.8854, 0.8701], ["O", 0.7218, 0.0743, 0.2226], ["O", 0.0035, 0.9915, 0.0729], ["O", 0.6364, 0.7375, 0.6799], ["O", 0.9263, 0.2195, 0.4117], ["O", 0.0677, 0.4204, 0.8207], ["O", 0.2027, 0.5077, 0.5966], ["O", 0.4393, 0.6335, 0.6827], ["O", 0.3189, 0.441, 0.008], ["O", 0.1079, 0.8011, 0.5818], ["O", 0.9287, 0.9831, 0.3159], ["O", 0.5051, 0.5064, 0.8964], ["O", 0.6131, 0.2584, 0.6167], ["Ga", 0.5513, 0.8914, 0.9321], ["O", 0.7207, 0.099, 0.7274], ["O", 0.2604, 0.7225, 0.1588], ["Nb", 0.3879, 0.9279, 0.4029], ["Nb", 0.3396, 0.5928, 0.0721], ["O", 0.4092, 0.2428, 0.9767], ["O", 0.5167, 0.0842, 0.1347], ["O", 0.9361, 0.0172, 0.8494], ["O", 0.2517, 0.3534, 0.4066], ["O", 0.6721, 0.6684, 0.9152], ["O", 0.0026, 0.4071, 0.4917], ["O", 0.9134, 0.6865, 0.2191], ["O", 0.8902, 0.7623, 0.4605], ["O", 0.2956, 0.666, 0.9386], ["O", 0.6192, 0.8476, 0.078], ["O", 0.7275, 0.3686, 0.3902], ["Ga", 0.6874, 0.4203, 0.2224], ["Ga", 0.8073, 0.0975, 0.5926], ["O", 0.3334, 0.8376, 0.7179], ["O", 0.1548, 0.0345, 0.6972], ["O", 0.725, 0.5702, 0.133], ["O", 0.4937, 0.7793, 0.8364], ["Ga", 0.2456, 0.1344, 0.6047], ["O", 0.901, 0.193, 0.1888], ["Ga", 0.6754, 0.346, 0.7378], ["Ga", 0.4624, 0.1538, 0.269], ["Nb", 0.4992, 0.8154, 0.6546], ["Ga", 0.3075, 0.8129, 0.8759], ["O", 0.3357, 0.0845, 0.339], ["O", 0.7315, 0.1202, 0.4586], ["O", 0.1577, 0.8699, 0.8733], ["O", 0.4813, 0.8199, 0.496], ["Ga", 0.6329, 0.6834, 0.072], ["O", 0.3402, 0.4102, 0.7471], ["O", 0.9112, 0.9714, 0.6082], ["Nb", 0.6187, 0.9514, 0.2256], ["Ga", 0.1817, 0.4001, 0.7152], ["O", 0.1467, 0.2739, 0.0492]]}, "run_times": ["r²SCAN and HSE06 on the channel's crystal in our DFT code (8 atoms): 26 s on 16 vCPUs (Intel Xeon).", "melt, quench and vibrations of the glass with PET-MAD, 6 runs (112 atoms): 2,828 to 3,188 s each on 4 vCPUs (AMD EPYC).", "r²SCAN relaxation of the glass in our DFT code, 6 runs (112 atoms): 239 to 652 s each on 16 vCPUs (AMD EPYC).", "levels of the glass in our DFT code, once with HSE06 and twice with dielectric-dependent PBE0, 6 runs (112 atoms): 345 to 724 s each on 16 vCPUs (AMD EPYC, Intel Xeon).", "melt and quench of the insulator on the channel with PET-MAD, 10 runs (227 atoms): 725 to 1,385 s each on 16 vCPUs (AMD EPYC, Intel Xeon).", "r²SCAN relaxation of the stack in our DFT code, 10 runs (227 atoms): 119 to 285 s each on 16 vCPUs (AMD EPYC, Intel Xeon)."]}